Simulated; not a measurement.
{"formula": "Ag3MnS4", "space_group": "I-42m", "property": "orbital make-up of the electronic states", "method": {"name": "r²SCAN, with Löwdin's projections of the states", "program": "our DFT code", "known_error": "In our tests on 61 crystals, our DFT code and VASP agreed within 0.05 eV on a centre and 1 point on a share nine times in ten, but another choice of orbitals often changes a share by 10 to 60% of itself, and typically moves a centre by 0.1 eV, or by 0.3 for an early metal's d and 0.7 for a metal's p."}, "notes": ["Our DFT code projects the states on free atoms' orbitals, made orthogonal by Löwdin's method, and our own script averages over energy, so counts and shares are approximate.", "A shell's centre is the mean energy of the middle 80% of its filled states, over all its element's atoms, and its marks are the means around their 10% and 90% points. Its count includes its share of the bonds, so a formally empty shell has one too.", "Energies are from the Fermi level, and states are counted down to −12 eV, or −17 for S 3p. A shell may have gaps between its marks, so its centre is a mean and needn't be a level. Weight in a distant band can pull a mark far out, and the centre too.", "Densities of states are of both spins, and are converged to about 5%, except beside narrow peaks and in dips. Those at the Fermi level are averaged over about 0.1 eV, so beside a steep edge they take in its tail.", "The rest of the states lies in shells that aren't named, such as most elements' outer s, or in no orbital, as between the atoms. Most metals' empty p shells aren't projected on, so their neighbours' counts and shares take in part of that weight.", "The remaining notes are on the crystal's structure and ground state.", "Without a U, r²SCAN can turn an insulating sulfide or selenide with moments into a metal, as r²SCAN did GaV₄S₈ in our tests, though most such metals had no gap in HSE06 either.", "r²SCAN can give a metal moments that are too large, or that the real one lacks, and can choose the wrong order."], "values": {"filled_shells": {"Ag 4d": {"electrons_per_atom": 9.7, "centre_eV": -3.65, "lower_mark_eV": -4.9, "upper_mark_eV": -1.7}, "Mn 3d": {"electrons_per_atom": 5.4, "centre_eV": -3.12, "lower_mark_eV": -4.9, "upper_mark_eV": -1.0}, "S 3p": {"electrons_per_atom": 4.8, "centre_eV": -3.26, "lower_mark_eV": -5.1, "upper_mark_eV": -0.6}}, "states_at_the_fermi_level_per_eV_per_atom": 0.32, "mean_states_per_eV_per_atom_in_ranges_from_the_fermi_level": {"−1.5 to 0 eV": 0.72, "−0.3 to 0 eV": 0.43, "0 to 0.3 eV": 0.31, "0 to 1.5 eV": 0.31}, "shares_at_the_fermi_level_percent": {"S 3p": 57, "Mn 3d": 21, "Ag 4d": 16, "the rest": 7}, "states_at_the_fermi_level_per_eV_per_atom_of_its_element": {"Ag 4d": 0.13, "Mn 3d": 0.53, "S 3p": 0.36}}, "structure": {"cell": {"a": 5.679, "c": 10.736}, "sites": [["Ag", "2a", 0, 0, 0], ["Ag", "4d", 0, 0.5, 0.25], ["Mn", "2b", 0, 0, 0.5], ["S", "8i", 0.2228, 0.2228, 0.3874]], "relaxed_in": "r²SCAN", "starting_structure": "a calculated one from the Alexandria database"}, "ground_state": {"method": "r²SCAN", "program": "our DFT code", "energy_above_hull_meV_per_atom": 103, "magnetic_order": "ferromagnetic"}, "notes_on_the_results": {"notes": ["Within 1.5 eV of the Fermi level the density of states, per eV and atom and averaged over about 0.1 eV, is highest (1.12) at −1.45 eV. It stays above half of that from −2.73 to −0.23 eV, which reaches beyond those 1.5 eV. Within 1.5 eV of the Fermi level it is lowest (0.18) at +1.10 eV."]}, "run_times": {"this_property": ["Our DFT code, r²SCAN single point with density of states (8 atoms, 7×7×7 k-mesh, 13×13×13 k-mesh for the density of states, spin-polarised): 51 s on 16 vCPUs (AMD EPYC)."]}}